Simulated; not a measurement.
{"material": "amorphous SiO₂/largely crystalline HfO₂ with an oxide layer of 75% Bi and 25% La", "family": "dipole layers between amorphous silica and largely crystalline hafnia", "design": {"dopant": "La", "codopant": "Bi", "share": 75}, "added_cations_1e14_per_cm2": {"Bi": 5.44, "La": 1.81}, "method": "Learned potentials made this structure. NEP89 quenched the two films, and PET-MAD relaxed them, and then, with every mass set to 25 u, melted the middle of the stack at 5000 K, held it at 3200 K for 4.5 ps, cooled it to 1400 K in 9 ps and then to 100 K, and relaxed it. r²SCAN at 500 eV (PAW, Γ point, dipole correction) then relaxed it for up to 12 steps, towards 0.12 eV/Å. Atoms tagged 0 stayed where the potentials put them, and those tagged 2 moved as one body. The undoped stacks' and crystalline oxides' values were calculated beforehand in the DFT code, with the same PAW files. A threshold shift is the vacuum step of a blank, which is the same stack with a layer of HfO₂, less this stack's.", "check_against_measurements": "This method missed its check: for six elements, differences between mean shifts were 0.32 V off, where 0.25 was allowed and predicting no change gives 0.44. That supports a large change's direction, and not its size. The other quantities are unchecked. No measured shift was compared for Bi.", "limits": "There is no silicon channel, gate metal or fixed charge, and the layer was put at the interface by hand. The potentials have no explicit long-range electrostatics. PET-MAD's energies favour large dipoles more than r²SCAN's do, so it probably exaggerates differences between layers. The slab's free faces can set its gap. The melt's height is fixed by an assumed volume for each oxide, which the added thickness mostly repeats.", "note": "This is one small glass. Its step scatters from glass to glass by 0.6 to 1.2 V, depending on the layer, so only the mean of many is a prediction. A state's shares are as the DFT code divides it among the atoms, and another division would give other shares.", "zero_of_the_shifts": "The blank only adds HfO₂ to HfO₂, which should shift nothing, yet its vacuum step lies 0.26 ± 0.05 V from that of the stack with no layer, for an unknown cause. So the zero of these shifts is unsure by about that much, and those from the blank were mostly more negative than the measured ones.", "threshold_shift_of_all_cells_V": {"mean": -0.705, "standard_error": 0.06, "cells": 126, "mean_from_the_stack_with_no_layer": -0.448}, "r2SCAN": {"vacuum_step_hafnia_less_silica_eV": -1.255, "slab_gap_eV": 4.067, "highest_filled_state_shares": {"O": 0.82, "Si": 0.01, "Hf": 0.01, "Bi": 0.14, "La": 0.02}, "lowest_empty_state_shares": {"O": 0.4, "Si": 0.02, "Hf": 0.02, "Bi": 0.37, "La": 0.18}, "threshold_shift_V": -0.669, "largest_force_left_eV_per_angstrom": 0.174, "dopants": {"Bi": {"effective_coordination_number": 3.61, "oxygen_bond_angstrom": 2.181, "share_of_its_oxygens_on_Si": 0.48, "share_of_its_oxygens_on_Hf": 0.48}, "La": {"effective_coordination_number": 3.95, "oxygen_bond_angstrom": 2.37, "share_of_its_oxygens_on_Si": 0.12, "share_of_its_oxygens_on_Hf": 0.75}}, "Si_O_Si_bridges": 42, "oxygens_on_one_Si": 12, "O_O_bonds": 0}, "structure_from_the_learned_potentials": {"cell_angstrom": [10.5, 10.5, 30.0], "elements": "O O O O O Si O Si O O O O Si O Si O Si O Si O O O O Si O Si Si Si O Si O O O Si O Si Si O Si Si O O Si O O Si O Si O O O O O O O Si Si O O O O Si O O O O O O Si O O Si O O O O Hf O Hf Hf Hf Hf O O O O O O O Hf O O O O O O Hf O Hf Hf O O O O O O Hf O O O O Hf O Hf O O O Hf O Hf O O O O Hf O O O O O Hf Hf Hf O O Hf Hf O O Hf O Hf Hf Hf O Bi O O O Bi La O O O Bi O Bi La O Bi O Bi O O", "tags": "11101000101010011001111111101001000111111101001000110011101000000100001011211122222121222121112122121111212211212121222222112212221211111211211211111111111111111111", "positions_angstrom": [[6.58, 10.332, 9.817], [2.339, 7.808, 10.153], [5.595, 6.2, 11.62], [7.817, 4.798, 8.194], [7.235, 2.074, 10.959], [1.522, 1.25, 6.443], [5.402, 3.393, 7.937], [4.64, 0.647, 6.574], [5.269, 3.678, 11.877], [2.52, 8.545, 5.623], [4.027, 4.725, 9.939], [1.077, 5.396, 6.924], [4.982, 0.268, 9.696], [9.558, 6.74, 8.155], [8.636, 4.002, 7.038], [9.541, 9.726, 13.898], [1.869, 3.138, 14.294], [3.071, 0.876, 6.329], [10.462, 2.067, 8.797], [0.711, 2.399, 15.178], [8.162, 5.467, 12.288], [7.649, 6.745, 10.057], [9.129, 1.139, 9.296], [9.585, 4.873, 11.742], [3.344, 8.977, 16.026], [1.802, 5.77, 13.078], [5.861, 2.166, 11.854], [1.106, 8.886, 6.341], [0.257, 0.874, 12.277], [4.436, 5.568, 5.942], [0.708, 10.421, 5.88], [0.683, 2.532, 10.187], [4.964, 9.688, 5.941], [10.241, 6.297, 6.736], [1.336, 2.779, 5.838], [7.89, 0.719, 10.303], [4.498, 5.018, 11.442], [8.504, 10.309, 11.478], [3.486, 7.604, 16.872], [9.83, 10.038, 12.322], [3.172, 5.32, 12.3], [9.559, 4.97, 10.128], [2.011, 4.146, 6.47], [6.106, 1.907, 13.435], [1.316, 8.785, 7.967], [4.153, 4.334, 8.422], [9.736, 3.332, 12.213], [5.995, 3.208, 6.413], [0.04, 7.7, 5.958], [4.352, 5.691, 7.563], [0.418, 5.653, 12.226], [2.099, 6.796, 17.098], [7.597, 3.036, 6.307], [9.241, 5.176, 6.069], [3.517, 9.969, 9.736], [0.494, 2.389, 11.802], [7.178, 6.652, 11.627], [9.753, 3.099, 7.779], [7.339, 7.933, 12.558], [5.626, 4.54, 5.548], [3.855, 8.33, 7.862], [4.02, 8.399, 6.232], [4.667, 7.1, 5.496], [5.421, 1.825, 5.809], [1.115, 1.322, 7.988], [3.35, 2.886, 14.868], [2.792, 3.655, 7.823], [5.012, 0.698, 8.159], [2.661, 8.774, 8.884], [3.067, 4.83, 5.428], [4.786, 1.25, 10.997], [8.626, 5.834, 9.124], [9.449, 8.896, 16.518], [0.397, 7.907, 18.964], [2.235, 1.903, 24.57], [9.246, 5.459, 20.931], [3.977, 9.266, 20.442], [5.79, 0.183, 20.901], [7.484, 8.3, 24.143], [2.233, 5.714, 23.048], [0.484, 8.301, 24.146], [0.484, 3.05, 24.146], [7.485, 6.827, 22.755], [9.312, 0.18, 20.903], [0.484, 9.552, 22.561], [3.786, 8.004, 18.522], [0.485, 1.579, 22.756], [5.735, 7.155, 24.57], [0.485, 4.302, 22.563], [7.791, 9.791, 17.136], [9.232, 9.594, 24.517], [7.567, 2.616, 18.867], [7.802, 5.348, 18.808], [9.273, 2.923, 20.708], [9.233, 1.903, 24.569], [7.562, 0.133, 19.068], [3.985, 8.3, 24.147], [7.483, 1.578, 22.755], [5.756, 1.424, 19.163], [5.733, 5.714, 23.048], [6.938, 9.114, 15.471], [2.147, 5.423, 20.89], [5.78, 5.4, 20.794], [8.163, 3.735, 15.157], [2.234, 7.154, 24.572], [9.167, 8.139, 20.791], [5.733, 0.465, 23.045], [9.234, 7.153, 24.571], [5.729, 2.905, 20.611], [5.718, 8.161, 20.43], [3.982, 4.3, 22.564], [0.5, 9.308, 20.46], [7.484, 9.551, 22.56], [2.063, 6.684, 19.162], [3.982, 9.55, 22.562], [2.24, 2.893, 20.551], [2.232, 9.595, 24.52], [2.233, 0.465, 23.046], [0.484, 6.828, 22.757], [9.234, 0.465, 23.044], [5.734, 1.904, 24.57], [5.733, 4.346, 24.522], [1.607, 4.789, 14.381], [4.018, 2.706, 18.709], [7.484, 3.05, 24.146], [3.984, 1.578, 22.757], [9.106, 1.042, 17.092], [3.984, 6.827, 22.759], [7.482, 4.301, 22.563], [2.231, 4.345, 24.523], [7.505, 4.048, 20.395], [9.234, 5.714, 23.047], [7.456, 9.237, 20.503], [0.523, 0.111, 18.863], [5.887, 0.49, 17.243], [2.278, 1.384, 19.106], [3.992, 4.013, 20.438], [9.233, 4.343, 24.519], [2.17, 0.179, 20.88], [9.27, 1.438, 19.274], [5.734, 9.596, 24.519], [0.5, 4.029, 20.429], [9.256, 6.738, 19.323], [3.984, 3.05, 24.147], [3.786, 5.342, 18.934], [4.269, 0.467, 15.882], [1.789, 2.821, 12.675], [2.52, 1.001, 17.062], [7.738, 8.14, 18.585], [8.376, 8.006, 14.471], [0.548, 10.414, 16.206], [3.998, 0.222, 19.126], [0.417, 2.657, 18.731], [4.604, 6.476, 16.473], [2.271, 8.826, 11.987], [2.277, 8.143, 20.625], [6.233, 3.855, 14.474], [9.636, 3.446, 16.596], [0.227, 8.866, 11.68], [3.657, 4.261, 16.797], [0.361, 5.37, 18.877], [5.786, 6.592, 18.827], [5.56, 3.541, 16.453], [1.995, 7.321, 13.432]]}, "structure_after_r2SCAN": {"cell_angstrom": [10.5, 10.5, 30.0], "elements": "O O O O O Si O Si O O O O Si O Si O Si O Si O O O O Si O Si Si Si O Si O O O Si O Si Si O Si Si O O Si O O Si O Si O O O O O O O Si Si O O O O Si O O O O O O Si O O Si O O O O Hf O Hf Hf Hf Hf O O O O O O O Hf O O O O O O Hf O Hf Hf O O O O O O Hf O O O O Hf O Hf O O O Hf O Hf O O O O Hf O O O O O Hf Hf Hf O O Hf Hf O O Hf O Hf Hf Hf O Bi O O O Bi La O O O Bi O Bi La O Bi O Bi O O", "tags": "11101000101010011001111111101001000111111101001000110011101000000100001011211122222121222121112122121111212211212121222222112212221211111211211211111111111111111111", "positions_angstrom": [[6.594, 10.276, 9.778], [2.34, 7.765, 10.119], [5.641, 6.137, 11.666], [7.817, 4.798, 8.194], [7.224, 2.103, 10.753], [1.522, 1.25, 6.443], [5.402, 3.393, 7.937], [4.64, 0.647, 6.574], [5.275, 3.614, 11.901], [2.52, 8.545, 5.623], [4.084, 4.702, 9.95], [1.077, 5.396, 6.924], [4.997, 0.23, 9.681], [9.558, 6.74, 8.155], [8.636, 4.002, 7.038], [9.627, 9.68, 13.805], [2.043, 3.097, 14.23], [3.071, 0.876, 6.329], [10.462, 2.067, 8.797], [1.104, 2.175, 15.192], [8.195, 5.343, 12.252], [7.649, 6.713, 10.068], [9.164, 1.094, 9.252], [9.625, 4.777, 11.691], [4.313, 8.362, 15.892], [1.804, 5.705, 13.069], [5.926, 2.132, 11.759], [1.106, 8.886, 6.341], [0.362, 0.781, 12.149], [4.436, 5.568, 5.942], [0.708, 10.421, 5.88], [0.721, 2.533, 10.156], [4.964, 9.688, 5.941], [10.241, 6.297, 6.736], [1.336, 2.779, 5.838], [7.895, 0.707, 10.226], [4.528, 4.971, 11.47], [8.492, 10.374, 11.463], [4.311, 6.967, 16.698], [9.838, 10.017, 12.234], [3.19, 5.317, 12.291], [9.577, 4.939, 10.088], [2.011, 4.146, 6.47], [6.372, 1.791, 13.272], [1.316, 8.785, 7.967], [4.153, 4.334, 8.422], [9.779, 3.236, 12.166], [5.995, 3.208, 6.413], [0.04, 7.7, 5.958], [4.352, 5.691, 7.563], [0.441, 5.579, 12.18], [2.905, 6.213, 16.985], [7.597, 3.036, 6.307], [9.241, 5.176, 6.069], [3.52, 9.945, 9.742], [0.566, 2.326, 11.764], [7.221, 6.568, 11.644], [9.753, 3.099, 7.779], [7.504, 7.822, 12.583], [5.626, 4.54, 5.548], [3.855, 8.33, 7.862], [4.02, 8.399, 6.232], [4.667, 7.1, 5.496], [5.421, 1.825, 5.809], [1.115, 1.322, 7.988], [3.606, 3.016, 14.613], [2.792, 3.655, 7.823], [5.012, 0.698, 8.159], [2.661, 8.774, 8.884], [3.067, 4.83, 5.428], [4.815, 1.202, 10.981], [8.626, 5.834, 9.124], [10.222, 8.506, 16.209], [1.244, 7.298, 18.853], [3.093, 1.255, 24.445], [10.075, 4.83, 20.806], [4.843, 8.655, 20.308], [6.595, -0.47, 20.784], [8.342, 7.652, 24.018], [3.091, 5.066, 22.922], [1.342, 7.653, 24.02], [1.343, 2.402, 24.02], [8.343, 6.179, 22.63], [10.175, -0.463, 20.784], [1.342, 8.904, 22.435], [4.708, 7.326, 18.336], [1.343, 0.931, 22.63], [6.593, 6.507, 24.444], [1.343, 3.654, 22.437], [8.582, 9.185, 17.062], [10.09, 8.946, 24.391], [8.396, 2.038, 18.71], [8.77, 4.661, 18.581], [10.101, 2.293, 20.596], [10.091, 1.255, 24.444], [8.395, -0.47, 19.0], [4.843, 7.652, 24.021], [8.341, 0.93, 22.63], [6.572, 0.803, 19.083], [6.592, 5.066, 22.922], [7.518, 8.404, 15.582], [2.994, 4.794, 20.773], [6.678, 4.788, 20.63], [8.552, 3.548, 15.078], [3.092, 6.506, 24.446], [10.028, 7.502, 20.695], [6.591, -0.183, 22.919], [10.092, 6.505, 24.445], [6.623, 2.282, 20.532], [6.574, 7.521, 20.254], [4.84, 3.652, 22.439], [1.358, 8.694, 20.324], [8.342, 8.903, 22.434], [2.912, 6.063, 19.044], [4.84, 8.902, 22.436], [3.089, 2.266, 20.458], [3.09, 8.947, 24.394], [3.091, -0.183, 22.92], [1.342, 6.18, 22.631], [10.092, -0.183, 22.919], [6.592, 1.256, 24.444], [6.591, 3.698, 24.396], [1.597, 4.699, 14.336], [4.879, 2.041, 18.702], [8.342, 2.402, 24.02], [4.842, 0.93, 22.631], [9.813, 0.523, 17.039], [4.842, 6.179, 22.634], [8.34, 3.653, 22.437], [3.089, 3.697, 24.397], [8.37, 3.436, 20.267], [10.092, 5.066, 22.921], [8.321, 8.592, 20.386], [1.348, -0.492, 18.724], [6.764, -0.003, 17.136], [3.125, 0.788, 18.986], [4.846, 3.373, 20.322], [10.092, 3.695, 24.393], [3.037, -0.447, 20.739], [10.137, 0.817, 19.182], [6.592, 8.948, 24.393], [1.359, 3.398, 20.305], [10.13, 6.123, 19.209], [4.842, 2.402, 24.021], [4.654, 4.746, 18.854], [5.142, -0.129, 15.8], [1.864, 2.756, 12.622], [3.347, 0.517, 16.882], [8.656, 7.535, 18.466], [8.935, 7.689, 14.232], [1.198, 10.228, 16.029], [4.836, -0.455, 18.925], [1.275, 2.032, 18.663], [5.274, 5.714, 16.216], [2.186, 8.757, 11.938], [3.156, 7.527, 20.468], [6.622, 3.67, 14.363], [9.764, 3.008, 16.695], [0.146, 8.787, 11.559], [4.144, 3.684, 16.625], [1.234, 4.764, 18.779], [6.576, 5.956, 18.67], [5.945, 2.771, 16.142], [1.921, 7.274, 13.425]]}, "run_times": ["melt and quench of 2 cells with the learned potential PET-MAD, 64 runs (164 atoms): 2,636 to 8,797 s each on 4 vCPUs (AMD EPYC, Intel Xeon).", "r²SCAN relaxation, 127 runs (164 atoms): 116 to 1,249 s each on 16 vCPUs (AMD EPYC, Intel Xeon).", "HSE06 single point, 4 runs (164 atoms): 659 to 1,110 s each on 16 vCPUs (Intel Xeon)."]}